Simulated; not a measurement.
{"formula": "HgZnSe2", "space_group": "Pna2_1", "property": "refractive index and optical absorption", "method": {"name": "r²SCAN+rVV10 by independent particles, moved to HSE06's gap, without excitons, local fields, phonons or spin–orbit coupling", "program": "dft", "known_error": "In our tests on 54 crystals with direct gaps over 1.2 eV, it missed the refractive index measured below the gap by 3% on average, while Abbe numbers were about a quarter too high, and absorption near the edge was often only half the measured."}, "notes": ["The onsets share the error of HSE06's gap. In our tests on 150 semiconductors to which it gave 1 to 4 eV, HSE06 missed the measured gap by 0.3 eV on average, and was up to about 1 eV too narrow in ionic ones.", "The remaining notes are on the crystal's structure and ground state.", "Without spin–orbit coupling, a narrow gap in r²SCAN+rVV10 of a compound of Sb, Te, Hg or Tl can be too wide as well as too narrow."], "caution": "Some of these results are doubtful; see the notes after them.", "values": {"refractive_index_at_long_wavelengths": 2.78, "electronic_permittivity": 7.74, "refractive_index_at_589_nm": 2.91, "refractive_index_at_589_nm_by_polarisation": {"along a": 2.86, "along b": 2.92, "along c": 2.94}, "birefringence_at_long_wavelengths": 0.044, "birefringence_at_589_nm": 0.081, "abbe_number": null, "onset_of_direct_absorption_at_1_per_μm_eV": 1.12, "onset_above_band_gap_eV": 0.05, "onset_of_direct_absorption_at_10_per_μm_eV": 2.61, "direct_absorption_at_589_nm_per_μm": 7.2, "efficiency_of_an_ideal_solar_cell_0.5_μm_thick_by_direct_absorption_percent": 30.7}, "structure": {"cell": {"a": 7.162, "b": 8.323, "c": 6.83}, "sites": [["Hg", "4a", 0.0875, 0.1241, 0], ["Zn", "4a", 0.0788, 0.6255, 0.0027], ["Se", "4a", 0.0678, 0.6113, 0.6452], ["Se", "4a", 0.0963, 0.1387, 0.6113]], "relaxed_in": "r²SCAN+rVV10", "starting_structure": "a calculated one from the Alexandria database"}, "ground_state": {"method": "r²SCAN+rVV10", "program": "dft", "energy_above_hull_meV_per_atom": 20, "magnetic_order": "none"}, "notes_on_the_results": {"notes": ["Every transition is moved up by 0.56 eV, which makes the least direct gap 1.07 eV, as in HSE06. That is also its band gap.", "The transition across r²SCAN+rVV10's least direct gap, at Γ, is allowed: its Kane energy 2|p|²/m is 6.42 eV, as a mean over polarisations (9.3 along a, 9.9 along b and 0.00 along c). That is summed over the 2 transitions within about 0.03 eV of the lowest. Another strong transition lies only 0.11 eV higher, and isn't counted.", "Some polarisation reaches 1 per μm at 1.09 eV, and at 1.20 eV all of them do, a spread of 0.11 eV. By axis, it is first reached at 1.09 eV along a, 1.10 eV along b and 1.20 eV along c.", "Up to 8 eV, the mean ε₂, smoothed, has peaks of 9.2 at 4.0 eV and 10 at 7.1 eV.", "Light of 589 nm lies above the direct gap, so the index there is the real part of a complex one, which we haven't tested and which can change fast with the wavelength. The mean index rises by 0.0584 from 656 to 486 nm, for an Abbe number of 32.7, which doesn't count, since the crystal absorbs at or near those wavelengths.", "Sunlight (AM1.5G) offers 44.9 mA/cm² above the band gap of 1.07 eV, of which a film 500 nm thick on a mirror, with no reflection at its front, absorbs 42.8. With only the radiative loss of a perfect absorber with that gap, a film's efficiency would be 30.7%. That is as uncertain as the absorption near the edge.", "The shift exceeds the gap that it corrects, so the strength of the absorption near the edge is uncertain. If p, d or f levels of Hg form a band edge, spin–orbit coupling mixes them, which can shrink the spread between polarisations.", "Spin–orbit coupling, which is left out, narrows the least direct gap by 0.12 eV, and may move the onsets by as much."]}, "run_times": {"this_property": ["HSE06 single point with band energies (16 atoms, 54 k-points, bands at 3 k-points): 52 s on 32 vCPUs (AMD EPYC).", "r²SCAN+rVV10 single point with independent-particle optics, 2 runs (16 atoms, 96 k-points): 37 s (1 k-point for the optics, 25 empty bands) and 11 min (74 empty bands) on 16 vCPUs (AMD EPYC).", "Together these used 3.7 vCPU-hours."]}}